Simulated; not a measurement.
{"formula": "NiF2", "space_group": "P4_2/mnm", "property": "the thermal expansion, the Grüneisen parameter, and the volume and bulk modulus when warm", "method": {"name": "quasi-harmonic phonons, starting from the crystal as relaxed in r²SCAN+U (U = 2.4 eV on Ni)", "program": "The DFT code; the learned potential PET-OMat", "settings": {"functional": "r2SCAN+U", "axes": false}, "run_in": "r²SCAN+U", "by_quantity": ["bulk modulus: r²SCAN+U, Reuss's bound at 300 K", "Grüneisen parameter: r²SCAN+U, quasi-harmonic to first order, at 300 K", "heat capacity: r²SCAN+U, quasi-harmonic to first order, at constant pressure, with the electrons' part, if any, at 300 K", "linear thermal expansion: r²SCAN+U, quasi-harmonic to first order, at 300 K; a mean over directions", "mean linear thermal expansion: r²SCAN+U, quasi-harmonic to first order; a mean over directions"], "in_general": "Phonons at a few wavevectors are calculated with the crystal pulled and pushed, after relaxing it in the chosen functional. Grüneisen's relation gives the expansion, at the volume of 0 K. Further anharmonicity and magnetic disorder are left out. For 50 simple crystals at 300 K, PBEsol and r²SCAN were typically 5–10% off measurement, and one time in ten a quarter off (Adachi, 2009; Corruccini and Gniewek, 1961; others). The DFT code gives the forces and stresses. Our own scripts take the compliance and the phonons by finite differences, and sum over the modes. Learned potentials, on structures that they relaxed, usually guide the choice of wavevectors and swelling.", "caveats": ["Learned potentials only chose its wavevectors and screened its stability.", "This first-order formula was chosen here over the full quasi-harmonic one because it matched measured expansions better, and this crystal may have been among those compared."]}, "structure": {"cell": {"a": 4.663, "c": 3.072}, "sites": [["Ni", "2a", 0, 0, 0], ["F", "4f", 0.303, 0.303, 0]], "relaxed_in": "r²SCAN+U (U = 2.4 eV on Ni)", "starting_structure": "a measured one from the Crystallography Open Database"}, "values": {"mean_linear_thermal_expansion_at_300_K_by_r²SCAN+U_in_10⁻⁶/K": 7.4, "mean_linear_thermal_expansion_from_300_to_1000_K_by_r²SCAN+U_in_10⁻⁶/K": 9.1, "mean_Grüneisen_parameter_at_300_K_by_r²SCAN+U": 0.86, "thermal_pressure_coefficient_at_300_K_by_r²SCAN+U_in_MPa/K": 2.67, "Reuss_bulk_modulus_at_300_K_by_r²SCAN+U_in_GPa": "119.0 (and 124.8 at 0 K without vibrations)", "heat_capacity_at_constant_pressure_at_300_K_by_r²SCAN+U_in_J/(K·mol_of_atoms)": 21.0, "volume_at_300_K_with_vibrations_by_r²SCAN+U_in_Å³_per_atom": "11.26 (and 11.13 without them)", "mean_linear_thermal_expansion_at_300_K_in_the_full_quasi-harmonic_approximation_by_r²SCAN+U_in_10⁻⁶/K": 7.7, "share_of_the_positive_part_of_the_expansion_at_300_K_that_modes_with_a_negative_Grüneisen_parameter_cancel_by_r²SCAN+U_in_%": 15}, "notes_on_the_results": {"notes": ["Thermal expansion, quasi-harmonic to first order, in the DFT code with r²SCAN+U. The phonons are frozen waves at 6 special wavevectors, in supercells of up to 36 atoms, with the crystal pulled and pushed by up to 0.8%. As a check, a set that samples the zone more coarsely (one special wavevector, in a supercell of 24 atoms) gives a mean coefficient of 7.6 × 10⁻⁶/K and a mean Grüneisen parameter of 0.89. Both sets were chosen by the learned potential PET-OMat, which gives 9.4 × 10⁻⁶/K for the mean coefficient, on a structure that the potential relaxed and DFT didn't.", "At 300 K the mean linear coefficient is 7.4 × 10⁻⁶/K. The mean coefficient is 1.1 at 100 K, 5.3 at 200 K, 8.4 at 400 K, 8.9 at 500 K, 9.4 at 700 K, 9.7 at 1000 K and 9.8 at 1300 K, and averages 9.1 from 300 to 1000 K. The modes and the stiffness are kept as at 0 K, so a real crystal's coefficient usually rises further when hot.", "At 300 K the coefficient is the mean Grüneisen parameter, 0.86, times the heat capacity, 3.09 J/(K cm³), over three times the bulk modulus, 120.5 GPa by Reuss's bound, all at the volume that zero-point motion gives at 0 K. The first two multiply to the thermal pressure coefficient, by which the pressure rises at fixed volume: 2.67 MPa/K. The full quasi-harmonic approximation, which lets the crystal soften as it swells and here, as a simplification, takes each frequency as a straight line in the strain, gives 7.7 × 10⁻⁶/K, and in insulators tends to overshoot.", "The lowest third of the modes, at 152 cm⁻¹ on average and with 52% of their kinetic energy on F, have a Grüneisen parameter of −0.03, and add −0.1 × 10⁻⁶/K to the mean coefficient. For the middle third (279 cm⁻¹, 63% on F) those are 0.95 and 2.8, and for the highest (437 cm⁻¹, 84% on F) 1.96 and 4.7. In the coarser set of wavevectors the parameters differ from these by up to 0.05, and the frequencies by up to 2%. Modes with a negative Grüneisen parameter cancel 15% of what the rest adds. In the coarser set that share is 12%.", "Zero-point motion changes the static crystal's volume by +0.85%, and warming to 300 K by a further +0.30%, which makes 11.26 Å³ per atom. That takes the bulk modulus from the static crystal's 124.8 GPa to 119.0. The heat capacity at 300 K is 20.9 J/(K·mol of atoms) at constant volume, and 21.0 at constant pressure.", "The calculated modes' frequencies follow, in cm⁻¹ at the volume of 0 K, with each one's Grüneisen parameter under an even pressure in brackets. At q = (0, 0, 1/6), which stands for 16.7% of the zone: 2 × 57 (0.04), 102 (−4.55), 119 (1.10), 199 (0.43), 2 × 212 (−0.27), 253 (0.19), 2 × 274 (1.29), 2 × 323 (1.82), 391 (1.79), 408 (2.19), 2 × 427 (2.57), 508 (1.07), 523 (1.65). At q = (1/2, 0, 1/6), which stands for 33.3% of the zone: 2 × 115 (−0.44), 2 × 142 (0.52), 2 × 197 (0.95), 2 × 211 (0.48), 2 × 266 (0.55), 2 × 331 (1.67), 2 × 374 (1.95), 2 × 433 (2.11), 2 × 521 (1.74). At q = (1/2, 1/2, 1/6), which stands for 16.7% of the zone: 2 × 105 (−0.32), 2 × 164 (0.60), 2 × 177 (0.65), 2 × 177 (−0.74), 2 × 313 (1.21), 2 × 327 (1.56), 2 × 379 (1.78), 2 × 428 (2.48), 2 × 501 (1.66). At Z, which stands for 8.3% of the zone: 2 × 168 (−0.24), 2 × 188 (−0.45), 2 × 192 (1.05), 2 × 204 (−0.25), 2 × 286 (1.03), 2 × 365 (1.75), 2 × 392 (1.36), 2 × 400 (3.05), 2 × 490 (1.77). At R, which stands for 16.7% of the zone: 2 × 145 (−0.27), 2 × 179 (−0.62), 2 × 181 (0.83), 2 × 216 (−0.15), 2 × 315 (1.48), 2 × 336 (2.24), 2 × 378 (1.49), 2 × 441 (1.58), 2 × 474 (2.35). At A, which stands for 8.3% of the zone: 2 × 111 (−1.95), 2 × 189 (−0.50), 2 × 202 (0.98), 2 × 227 (0.22), 2 × 280 (0.97), 2 × 367 (1.46), 2 × 373 (1.65), 2 × 400 (3.06), 2 × 494 (1.79). Here q is in the reciprocal axes of the conventional cell.", "In DFT the crystal is stable at the wavevectors that were calculated, near the volume that zero-point motion gives it, and hasn't been tested elsewhere. It is stable throughout the zone in the learned potential PET-OMat, on a structure that the potential relaxed and DFT didn't. Left out are defects, melting and other changes of phase, and any anharmonicity beyond the modes' shift with strain. The spins keep their order at 0 K, so what its loss does to the volume, which makes Invar and other magnets shrink, is left out too."]}, "run_times": {"this_calculation": ["The learned potential PET-OMat, relaxation, and quasi-harmonic phonons in supercells (6-atom unit cell): 37 s on 4 vCPUs (Intel Xeon).", "r²SCAN+U single point, 24 runs (spin-polarised): from 13 s (6 atoms, 320 k-points) to 2.8 min (12 atoms, 4×4×4 k-mesh) on 4 vCPUs (Intel Xeon), summing to 34 min.", "r²SCAN+U single point, 26 runs (spin-polarised): from 41 s (24 atoms, 32 k-points) to 3.5 min (36 atoms, 24 k-points) on 16 vCPUs, summing to 47 min.", "Together these used 15 vCPU-hours."]}}